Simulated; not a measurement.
{"formula": "Mn3TeO6", "space_group": "R-3", "property": "lattice thermal conductivity", "of": {"temperature_K": 600}, "method": {"name": "the phonons' Boltzmann equation with three-phonon, four-phonon and isotope scattering but none by spins, and wave-like tunnelling between branches, on forces from r²SCAN+U", "program": "The DFT code, phono3py 4.13 and FourPhonon 1.3, with our own scripts for the force constants", "known_error": "In our test of r²SCAN near 300 K on 7 crystals with such strongly damped phonons, it was typically a factor of 1.4 from the measured value, and mostly too low. None of those was a metal or a magnet, or held hydrogen."}, "notes": ["The conductivity is a mean over directions, for the perfect lattice as it is at 0 K, whether or not that survives to this temperature.", "The force constants were fitted to the forces in 36 randomly displaced supercells, with Born charges found by perturbation theory with PBEsol+U, on the crystal as relaxed in that, with a U of 3.9 eV on Mn.", "The strongest bonds set the cubic forces' share, which says little of a loosely held atom.", "The carriers' medians are weighted by the heat that each mode carries, and that of the free path needn't be the product of the other two. These medians follow whichever modes still carry the heat, so more scattering can raise them.", "Branches are counted from the lowest at each wavevector.", "The phonons' mesh has 375 wavevectors, and a listed mode's share of the heat is that of all its equivalent wavevectors together. The modes nearest Γ also stand for the longer waves that the mesh misses, so their shares, and those of the lowest frequencies, depend on the mesh. The four-phonon rates are sampled at random, so the lifetime and share of a mode that is scattered mostly that way can be far off.", "Tunnelling between branches is in the conductivity, and is left out of the shares of the heat and of the medians.", "An element's sites are numbered in the order in which the structure lists them.", "The heat capacity and the diffusivity too are the vibrations' alone.", "Wavevectors q are in the reciprocal axes of the conventional cell.", "The values leave out spin–orbit coupling.", "The remaining notes are on the crystal's structure and ground state.", "In our tests on oxides of divalent Mn or Ni, the gap in r²SCAN with a U was mostly too narrow, by up to 1.8 eV.", "r²SCAN+U can choose the wrong magnetic order, or give one to a crystal that really has none."], "caution": "Some of these results are doubtful; see the notes after them.", "values": {"conductivity_W_per_m_K": 2.1, "conductivity_by_axis_W_per_m_K": {"a": 2.1, "b": 2.1, "c": 2.0}, "isotopically_pure_conductivity_W_per_m_K": 2.1, "conductivity_in_100_nm_grains_W_per_m_K": 1.9, "conductivity_by_axis_within_one_100_nm_grain_W_per_m_K": {"a": 1.9, "b": 1.9, "c": 1.8}, "frequency_below_which_heat_is_carried_in_100_nm_grains_cm-1": {"50%": 65, "90%": 179}, "percent_of_heat_by_the_lowest_three_branches_in_100_nm_grains": 77, "lattice_thermal_diffusivity_mm2_per_s": 0.66, "isochoric_heat_capacity_MJ_per_m3_K": 3.17, "heat_carriers": {"median_free_path_nm": 14, "median_speed_km_per_s": 3.0, "median_lifetime_ps": 3.6, "percent_of_heat_capacity_that_carries_half_the_heat": 0.58}, "frequency_below_which_heat_is_carried_cm-1": {"50%": 62, "90%": 161}, "percent_of_heat_by_frequency_cm-1": {"0 to 50": 33, "50 to 100": 48, "100 to 150": 8, "150 to 200": 4, "200 to 250": 2, "250 to 300": 1, "over 300": 5}, "percent_of_heat_by_branch": {"1": 24, "2": 36, "3": 21, "4": 4, "5": 2, "6": 1, "7 to 60": 13}, "modes_that_carry_the_most_heat": [{"branch": 2, "at": "q = (1/5, 0, 0)", "equivalent_wavevectors": 6, "frequency_cm-1": 31, "speed_km_per_s": 3.5, "lifetime_ps": 17, "percent_of_heat": 8.0}, {"branch": 3, "at": "q = (1/5, 0, 0)", "equivalent_wavevectors": 6, "frequency_cm-1": 54, "speed_km_per_s": 6.0, "lifetime_ps": 4.5, "percent_of_heat": 6.0}, {"branch": 3, "at": "q = (0, 1/5, 1/5)", "equivalent_wavevectors": 6, "frequency_cm-1": 65, "speed_km_per_s": 5.9, "lifetime_ps": 3.7, "percent_of_heat": 3.9}, {"branch": 1, "at": "q = (1/5, 0, 1/5)", "equivalent_wavevectors": 6, "frequency_cm-1": 32, "speed_km_per_s": 3.0, "lifetime_ps": 11, "percent_of_heat": 3.1}, {"branch": 2, "at": "q = (1/5, 0, 1/5)", "equivalent_wavevectors": 6, "frequency_cm-1": 34, "speed_km_per_s": 3.5, "lifetime_ps": 7.8, "percent_of_heat": 2.9}, {"branch": 3, "at": "q = (1/5, 0, 1/5)", "equivalent_wavevectors": 6, "frequency_cm-1": 65, "speed_km_per_s": 5.8, "lifetime_ps": 2.7, "percent_of_heat": 2.8}, {"branch": 2, "at": "q = (0, 0, 1/5)", "equivalent_wavevectors": 2, "frequency_cm-1": 20, "speed_km_per_s": 3.2, "lifetime_ps": 26, "percent_of_heat": 2.3}, {"branch": 1, "at": "q = (0, 0, 1/5)", "equivalent_wavevectors": 2, "frequency_cm-1": 20, "speed_km_per_s": 3.2, "lifetime_ps": 26, "percent_of_heat": 2.3}], "heat_capacity_weighted_anharmonic_linewidth_percent_of_frequency": 7.0, "cubic_forces_at_classical_thermal_displacements_percent_of_harmonic": 21, "four_phonon_percent_of_heat_carrying_phonons_scattering": 15, "tunnelling_percent_of_conductivity": 31}, "structure": {"cell": {"a": 8.885, "c": 10.714}, "sites": [["Mn", "18f", 0.0382, 0.264, 0.2134], ["Te", "3a", 0, 0, 0], ["Te", "3b", 0, 0, 0.5], ["O", "18f", 0.0265, 0.1831, 0.889], ["O", "18f", 0.0318, 0.1974, 0.403]], "relaxed_in": "r²SCAN+U (U = 1.7 eV on Mn)", "starting_structure": "a measured one from the Crystallography Open Database"}, "ground_state": {"method": "r²SCAN+U", "program": "dft", "energy_above_hull_meV_per_atom": 9, "magnetic_order": "antiferromagnetic"}, "notes_on_the_results": {"notes": ["The forces are those of the antiferromagnetic state that was calculated, at 0 K. Its spins then have less symmetry than the crystal, so the fit averages the force constants over their domains, and misses the harmonic forces by 0.5%. Heat that the spins carry is left out, and so is their scattering of phonons. That scattering would lower the lattice's part, above all where the spins are disordered. In our test at 300 K, MnF₂, MnO and MnTe, and NiO and Fe₂O₃ with a U, came out at 0.7 to 1.4 times their measured conductivities, but Cr₂O₃ at 3.4 times.", "The conductivity would be 14% higher without four-phonon scattering, and unchanged in the relaxation-time approximation.", "Our own correction for the longest sound waves, which phono3py's mesh samples poorly, gives 11% of the conductivity.", "The grains' walls are taken to scatter every phonon. The conductivity in grains includes 0.65 W/(m K) of tunnelling, which was calculated again with the walls' scattering added to the modes' widths. The values by axis within one grain include tunnelling.", "Tunnelling isn't calculated again for the mean values without four-phonon scattering and with one isotope of each element, but is held at 0.66 W/(m K).", "By the fitted force constants, the lowest optical mode at Γ is 117 cm⁻¹, with 47% of its kinetic energy on Mn, 39% on Te (23% on Te1 and 16% on Te2) and 14% on O; and the lowest mode of the waves that double the cell, at q = (1/2, 0, 1/2), is 73 cm⁻¹, with 50% of its kinetic energy on Mn, 31% on Te (31% on Te2) and 19% on O (15% on O2). A mode can be low because its atoms are heavy, so these shares needn't show which atom is held most loosely.", "At 600 K its phonons are strongly damped. Heat then also shifts their frequencies, which is left out, and can change the value by a third or more.", "A separate calculation of its harmonic spectrum, by frozen waves, found no imaginary mode at its own wavevectors."]}, "run_times": {"this_property": ["Drawing of randomly displaced supercells: 3 s on 4 vCPUs (Intel Xeon).", "r²SCAN+U single point, 40 runs (spin-polarised): from 62 s (160 atoms, 3 k-points) to 4.8 min (200 atoms, 8 k-points) on 16 vCPUs (AMD EPYC), summing to 84 min.", "PBEsol+U single point (40 atoms, 18 k-points, spin-polarised): 21 s on 4 vCPUs (AMD EPYC).", "PBEsol+U single point (40 atoms, 72 k-points, spin-polarised): 4 s on one H100 GPU.", "PBEsol+U relaxation (40 atoms, 18 k-points, spin-polarised, 5 steps): 35 s on 4 vCPUs (AMD EPYC).", "PBEsol+U single point with band energies (40 atoms, 72 k-points, bands at 68 k-points, spin-polarised): 48 s on 16 vCPUs (AMD EPYC).", "PBEsol+U single point with band energies (40 atoms, 72 k-points, bands at 8 k-points, spin-polarised): 2.9 min on 4 vCPUs (Intel Xeon Platinum 8259CL).", "PBEsol+U DFPT permittivity and Born charges with their ground state (40 atoms, 50 k-points, 72-point k-mesh for the field's response in a reduced basis, spin-polarised): 16 min on 32 vCPUs (AMD EPYC).", "phono3py and FourPhonon, phonon Boltzmann transport with three-phonon scattering and randomly sampled four-phonon processes, after a fit of force constants to given forces (20 atoms, 375 three-phonon q-points): 4.9 min on 16 vCPUs (Intel Xeon).", "Together these used 32 vCPU-hours and 4 s of an H100."]}}